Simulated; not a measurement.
{"material": "amorphous Hf₅₃Al₄₇ oxynitride with 20% N", "nominal_atomic_percent": {"Al": 18.05, "Hf": 20.35, "N": 12.32, "O": 49.28}, "how_its_cells_were_made": "The learned potential PET-MAD-S 1.6 cooled 6 melts of about 99 atoms (starting temperature 4100 to 4500 K) at 90 to 99 K/ps, with its pressure corrected to DFT's, to 45% of their starting temperature, and then to 300 K in a few ps. VASP, in r²SCAN+rVV10 without spin, then relaxed each glass's atoms and volume at 0 K. Springs kept the hot anions from pairing. So fast a quench leaves more disorder than a real glass has, and the composition may really crystallise or unmix.", "cell": "Number 6 of 6. One cell's values scatter about the glass's.", "atoms_in_the_cell": {"Al": 18, "Hf": 20, "N": 12, "O": 49}, "structure": {"method": "A learned potential's quench, last relaxed in r²SCAN+rVV10 by our DFT code.", "cubic_cell_side_angstrom": 10.539, "positions_angstrom": {"Al": [[6.17, 4.26, 3.71], [6.81, 6.92, 2.65], [9.47, 4.52, 3.86], [9.66, 7.45, 7.8], [4.28, 5.26, 1.36], [5.49, 7.13, 7.48], [8.59, 4.85, 1.21], [7.26, 6.15, 9.87], [6.5, 4.19, 8.03], [2.93, 5.03, 4.13], [10.18, 5.1, 9.32], [0.71, 4.63, 6.37], [0.75, 9.32, 6.22], [6.22, 1.31, 8.4], [3.53, 0.33, 3.64], [0.41, 3.17, 1.12], [6.85, 9.1, 9.66], [0.79, 7.07, 4.08]], "Hf": [[6.09, 0.9, 4.99], [0.76, 1.93, 5.02], [6.26, 3.05, 0.42], [9.13, 1.34, 7.28], [7.52, 6.62, 5.5], [3.67, 3.03, 5.95], [6.19, 10.04, 1.79], [1.93, 6.64, 1.0], [8.84, 0.44, 0.02], [9.41, 7.75, 0.8], [8.77, 9.62, 4.72], [3.76, 10.24, 6.88], [3.7, 4.62, 8.88], [3.35, 1.77, 0.7], [4.04, 8.24, 9.63], [4.13, 8.11, 4.25], [8.28, 1.72, 2.79], [1.18, 9.84, 9.49], [1.01, 9.84, 2.36], [1.24, 2.46, 8.37]], "N": [[4.64, 9.92, 4.91], [7.76, 5.13, 4.21], [7.83, 6.48, 1.19], [7.24, 0.03, 3.53], [7.24, 1.23, 1.05], [7.86, 9.21, 0.65], [0.53, 7.65, 2.29], [1.92, 3.78, 5.05], [10.38, 0.91, 8.91], [5.89, 4.73, 9.73], [10.29, 0.29, 5.93], [10.36, 2.97, 6.84]], "O": [[2.85, 5.47, 2.46], [9.79, 1.85, 1.22], [4.98, 8.87, 7.71], [2.36, 1.52, 6.71], [9.76, 10.52, 3.13], [7.38, 2.64, 8.01], [3.0, 10.1, 8.8], [4.44, 0.62, 2.1], [10.37, 9.58, 0.49], [7.49, 0.07, 8.84], [4.56, 4.44, 4.62], [2.44, 9.07, 6.06], [5.63, 5.54, 2.54], [2.01, 0.19, 0.73], [10.5, 5.61, 4.85], [5.21, 1.2, 6.97], [8.54, 4.73, 9.94], [0.19, 6.27, 10.52], [7.57, 3.64, 1.91], [2.06, 8.12, 10.17], [7.7, 0.33, 6.1], [2.49, 6.71, 4.63], [5.56, 8.22, 2.77], [4.91, 3.86, 7.34], [0.41, 3.63, 9.9], [8.76, 7.35, 9.31], [1.98, 2.75, 1.63], [8.64, 8.0, 6.48], [2.11, 4.31, 7.6], [6.71, 2.58, 4.05], [2.95, 2.59, 9.4], [9.72, 2.76, 4.03], [4.0, 6.55, 8.28], [0.1, 8.47, 4.84], [10.1, 4.51, 2.08], [5.29, 1.75, 9.8], [4.17, 1.8, 4.53], [2.84, 9.13, 3.05], [6.24, 7.49, 9.22], [4.62, 3.41, 1.39], [7.88, 7.84, 3.9], [4.08, 7.01, 0.71], [10.34, 5.77, 7.66], [5.56, 7.17, 5.64], [0.38, 8.69, 7.88], [5.3, 9.57, 10.44], [6.93, 5.79, 7.38], [2.85, 5.03, 0.04], [1.78, 0.75, 3.71]]}}, "density": {"method": "The volume that VASP's r²SCAN+rVV10 gave after the learned potential's quench.", "known_error": "It was 4% from the measured density (root mean square) in 45 oxide glasses and dense films.", "g_per_cm3": 7.1}, "thermal_conductivity": {"method": "Calculated by the harmonic theory of Allen and Feldman, in r²SCAN+rVV10 without spin, by our plane-wave PAW DFT code. That relaxed the cell's atoms again at its volume, to 0.003 eV/Å, and found its force constants by perturbation theory, at 500 eV and Γ. They were interpolated to 4×4×4 wavevectors, with the long-ranged forces of the Born charges. A mode's diffusivity sums its couplings to the others by the heat flux, and we gave that sum's delta function a Gaussian's standard deviation of 1.3 meV, which is four spacings of the lower half of the modes. The modes have Bose–Einstein statistics, and the structure is frozen at every temperature. Anharmonicity, the long free paths of sound waves, any electrons' heat and a film's interfaces are left out.", "known_error": "It usually reads low, and it failed its check on films. For about 55 bulk oxide glasses at room temperature, it gave a median 0.8 of the measured value, and 0.65 to 1.1 for eight in ten. About a quarter of those were measured as diffusivities, which we multiplied by our own heat capacities. For 19 oxide and nitride films the median was 0.8 too, but that range was 0.5 to 1.6, and it predicted the changes between one laboratory's films no better than assuming none. In–Zn and In–Ga–Zn oxides read 0.45 to 0.75, and no oxide of Hf or Zr could be checked. Other temperatures are nearly unchecked, and the cold values can be much lower still, as Si₃N₄'s was at 100 K.", "at_300_k_w_per_m_k": 0.85, "along_x_y_and_z_at_300_k_w_per_m_k": [0.894, 0.867, 0.788], "by_temperature_w_per_m_k": {"100 K": 0.379, "150 K": 0.542, "200 K": 0.673, "250 K": 0.774, "300 K": 0.85, "400 K": 0.948, "500 K": 1.0, "600 K": 1.04}}, "dielectric_response": {"method": "Perturbation theory in r²SCAN+rVV10 by our DFT code, on a shifted 2×2×2 mesh, with the ions' part from the harmonic modes at Γ. One soft mode can dominate that part in a cell.", "known_error": "These weren't themselves checked against measurements. In 356 oxide cells both constants were a median 2% above those of a method in VASP, whose static constant erred by about 25% against measured oxides. That one was 1.6 to 1.8 times too high for five of nine films with much La or Zr, and only 0.4 to 0.6 of the four highest measured constants, those of Nb₂O₅, SrTa₂O₆, LaLuO₃ and a bismuth borate.", "electronic_dielectric_constant": 4.17, "static_dielectric_constant": 17.1, "mean_born_charges_e": {"Al": 2.95, "Hf": 4.7, "N": -2.84, "O": -2.31}}, "run_times": ["r²SCAN+rVV10 relaxation, perturbation theory with a field and Allen–Feldman sums in our DFT code (99 atoms): 615 s on 16 vCPUs (AMD EPYC)."]}